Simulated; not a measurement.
{"formula": "Ag2MnTi2S6", "space_group": "P-31m", "property": "magnetocrystalline anisotropy and orbital moments", "method": {"name": "r²SCAN with spin–orbit coupling, in the projected form, by second variation", "program": "dft", "known_error": "On insulators with first-row d³ or high-spin d⁵ ions in our tests, it missed the measured anisotropy by up to 0.35 meV per magnetic atom. On eight of those in the DFT code, second variation missed by up to 0.13 meV, which was half of that crystal's measured value, and gave the wrong sign for one with a tiny anisotropy. r²SCAN has no unique form for spins that can tilt. On 60 random magnets with small cells, in the DFT code but with older PAW data and coarser k-meshes, the spin–orbit part in its multicollinear form, which we trust less, differed from the projected form's by a median of 21%, and had the other sign for 6. In the projected form, second variation came within 10% of self-consistent runs for 56 of the 58 of those that had both."}, "notes": ["These values belong to the calculated collinear order, which may well not be the real one, and another order would have others.", "The anisotropy is for 0 K, and includes the dipolar energy. We haven't tested the orbital moments against measurements.", "The remaining notes are on the crystal's structure and ground state.", "r²SCAN can choose the wrong magnetic order, or give one to a crystal that really has none."], "caution": "The crystal's structure or ground state is in some doubt; see the notes after the results.", "structure": {"cell": {"a": 6.156, "c": 6.41}, "sites": [["Ag", "2c", "1/3", "2/3", 0], ["Mn", "1b", 0, 0, 0.5], ["Ti", "2d", "1/3", "2/3", 0.5], ["S", "6k", 0.3399, 0, 0.2846]], "relaxed_in": "r²SCAN", "starting_structure": "a calculated one from the Alexandria database"}, "values": {"anisotropy_constant_MJ_per_m3": -0.078, "anisotropy_energy_meV_per_magnetic_atom": -0.1, "easy_plane_at_right_angles_to": "[−0.01 −0.01 1]", "direction_is_clear_of_the_known_error": false, "orbital_moments_μB": {"spins along [−0.01 −0.01 1]": {"Mn": 0.004}, "spins along [1 1 0.01]": {"Mn": 0.002}}}, "ground_state": {"method": "r²SCAN", "program": "dft", "energy_above_hull_meV_per_atom": 30, "magnetic_order": "antiferromagnetic"}, "notes_on_the_results": {"notes": ["In the calculated order, spins are opposed in 2/3 of the Mn–Mn pairs at 6.16 Å and in all at 6.41 Å. The real crystal's pattern can be another.", "Spin–orbit coupling is added to the collinear state by second variation. In r²SCAN the spin moments within atomic spheres are Mn ±4.13 μB. Without spin–orbit coupling, and on a rough k-mesh, the gap is about 0.3 eV.", "The spins come out lying in the plane at right angles to [−0.01 −0.01 1]. Along [−0.01 −0.01 1] they cost 0.102 meV per magnetic atom more, so K = −0.078 MJ/m³, to within about 0.001 from the k-points and their smearing. In our tests on insulators semilocal functionals have missed by as much as this K, so which direction is easiest is in some doubt.", "In meV per magnetic atom, the energy along [1 1 0.01] less that along [−0.01 −0.01 1] is made of −0.090 from spin–orbit coupling in second variation and −0.012 from the dipolar fields between the atoms (without a sample's shape). Half the change in each element's spin–orbit energy is Ag −0.023, Mn −0.074, Ti −0.005, S +0.012. That splits what two elements cause together equally between them, and would add up to the first part if second order were exact.", "Orbital moments are means over a site's atoms, projected on orthogonalised (Löwdin) atomic orbitals, in second variation, and positive where parallel to the atom's spin.", "The dipolar part is summed over the spin density of the run without spin–orbit coupling. It leaves out each atom's field on itself, taking an atom to be all the points that lie nearest to it. With touching spheres as the atoms, it would be −0.011 meV per magnetic atom, in place of −0.012.", "In its projected form, r²SCAN sees the spin density only along the direction that is being tested, so a tilt of the spins away from that direction has no exchange field.", "The finest k-mesh has 288 points, with a smearing of 0.05 eV. The directions are compared by their free energies at that smearing. The PAW data and the cutoff, of 528 eV, are the defaults of the DFT code.", "The remaining notes are on the crystal's structure and ground state.", "The crystal's relaxation moved far from the starting structure.", "The crystal's relaxation began in space group C2/m with 11 atoms in the primitive cell, and ended within 0.03 Å of the higher symmetry of space group P-31m.", "Calculated moments can open a gap as narrow as this crystal's in one that is really a metal, as r²SCAN's do in TaSe₂, though a real gap may also be wider."]}, "run_times": {"this_property": ["r²SCAN single point (22 atoms, 36 k-points, spin-polarised): 66 s on 8 vCPUs (Intel Xeon).", "NumPy and SciPy, dipolar sum over the spin density: 33 s on 8 vCPUs (Intel Xeon).", "r²SCAN single point with force-theorem magnetic anisotropy, continued from the converged state (22 atoms, 36 k-points, 288-point k-mesh for the non-self-consistent bands, spin-polarised): 5.9 min on 8 vCPUs (Intel Xeon).", "Together these used 60 vCPU-minutes."]}}